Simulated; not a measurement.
{"formula": "MgF2", "space_group": "P4_2/mnm", "property": "the electronic and static permittivities, Born charges and optical vibrations at Γ", "method": {"name": "the dielectric response, starting from the crystal as relaxed in r²SCAN+D4", "program": "our DFT code", "run_in": "r²SCAN+D4", "as_run": ["Our DFT code calculated the response to a field by perturbation theory in r²SCAN, and the vibrations at Γ from displacements in r²SCAN+D4, for the relaxed crystal."], "by_quantity": ["birefringence: r²SCAN, of the electrons alone, at long wavelengths; in size", "electronic permittivity: r²SCAN", "refractive index: r²SCAN, of the electrons alone, at long wavelengths"], "in_general": "Perturbation theory gives the electronic permittivity and, except in most magnets, the Born charges. Where it can't take the ground state's functional, another stands in. Harmonic vibrations give the ions' part. Against measurements, r²SCAN's electronic permittivity was typically 5% off (HSE06's 2%), at worst 31% high or 66% low, and the top frequency 3%. Across 120 crystals, r²SCAN's static permittivity was typically 4% off below 20, and 21% above. Our DFT code gives the electrons' response and force constants. A repeat uses VASP. Our own scripts take slopes where runs give only forces or Berry phases, impose symmetry and sum rules, find the modes, and apply Gonze and Lee's formulas."}, "notes": ["Our DFT code calculated the response to a field by perturbation theory in r²SCAN, and the vibrations at Γ from displacements in r²SCAN+D4, for the relaxed crystal."], "structure": {"cell": {"a": 4.611, "c": 3.041}, "sites": [["Mg", "2a", 0, 0, 0], ["F", "4f", 0.3028, 0.3028, 0]], "relaxed_in": "r²SCAN+D4", "starting_structure": "a measured one from the Crystallography Open Database"}, "values": {"electronic_permittivity": "1.95 (in r²SCAN)", "static_permittivity": 5.1, "refractive_index": "1.397 (in r²SCAN)", "birefringence": "0.012 (in r²SCAN)", "lowest_optical_vibration_at_Γ_in_cm⁻¹": 82, "highest_vibration_at_Γ_without_the_longitudinal_shift_in_cm⁻¹": 522, "highest_vibration_at_Γ_with_the_longitudinal_shift_in_cm⁻¹": 629}, "notes_on_the_results": {"notes": ["Electronic permittivity ε∞, with the ions held: 1.94 in the plane of a and b and 1.98 along c, with a mean of 1.95. Well below the gap and above the vibrations, the mean gives a refractive index of 1.397, and the birefringence is 0.012, with the higher index for a field along c.", "Born charges in e, as means over directions: Mg +2.01, F −1.00 (principal values −1.19, −1.03 and −0.79).", "Static permittivity, with the ions free and the cell held: 5.33 in the plane of a and b and 4.56 along c, with a mean of 5.08. Of the 3.12 that the ions add to the mean, 1.39 comes from the vibration at 246 cm⁻¹ (kinetic energy 72% F and 28% Mg), 0.86 from that at 412 cm⁻¹ (61% Mg and 39% F) and 0.80 from that at 467 cm⁻¹ (66% F and 34% Mg). The polar vibrations' mean frequency, weighted by what each adds and taken over inverse squares, is 312 cm⁻¹.", "Optical vibrations at Γ, without the longitudinal shift, in cm⁻¹: 82, 207, 246* (×2), 301, 301 (×2), 412*, 418, 421* (×2), 436, 467* (×2), 522. Those marked * are infrared-active. The lowest one's kinetic energy is 100% F, and the highest one's 100% F. With the field that a long polar wave brings, the highest frequency in any direction is 629 cm⁻¹, and that vibration's kinetic energy is 53% Mg and 47% F."]}, "run_times": {"this_calculation": ["Our DFT code, r²SCAN+D4 finite-difference Γ-point phonons with their ground state (6 atoms, 128 k-points): 47 s on 4 vCPUs (Intel Xeon).", "Our DFT code, r²SCAN DFPT permittivity and Born charges with their ground state (6 atoms, 128 k-points): 22 s on 4 vCPUs (Intel Xeon).", "Together these used 4.6 vCPU-minutes."]}}